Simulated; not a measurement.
{"formula": "Li2GeF6", "space_group": "P4_2/mnm", "property": "point defect", "of": {"defect": "Mg on Li's site"}, "method": {"name": "r²SCAN supercell at one k-point, searched from several starting structures in PBEsol, corrected for its size, and set against HSE06's band edges", "program": "VASP 6.6.1, with our DFT code for the band edges and the permittivity, and pydefect 0.10.1 for the correction"}, "notes": ["Charges from +1 to −1 were calculated, in a supercell of 90 atoms whose images lie 9.9 Å apart. There, at one mean-value k-point, away from Γ, VASP relaxed eleven defect structures with PBEsol, and then, with r²SCAN, the best at each charge that the defect held. A relaxation stops, often at its first step in the second functional, once it is predicted to gain under 4 meV more in the first or 8 meV in the second, and that gain is counted. One that runs out of steps may have up to 50 meV left. The size correction (after Kumagai and Oba) uses a static permittivity of 5.6 to 6.3 by axis.", "This Mg has its usual valence at a charge of +1, so at −1 the last electrons may be trapped on the host's atoms beside it, or lie in its own 3s shell. Only the nearest neighbours are listed, so longer bonds may be left out. HSE06 often makes so wide a gap too narrow, by a few tenths of an eV or, in the widest, by over 2 eV, so levels may lie further from one edge or both than is given, and one just inside the true gap may be missed. The edges' error also passes into the formation energies of charged states, and of those with a shallow or localised carrier.", "The remaining notes are on the crystal's structure and ground state.", "The gap of a halide in r²SCAN is typically 25 to 35% too narrow, by our tests."], "caution": "Some of these results are doubtful; see the notes after them.", "values": {"host_band_gap_eV": 8.81, "stable_charges": [1], "further_charges_may_be_stable": true, "transition_levels": [], "formation_energy_with_fermi_level_at_valence_band_top_eV": {"+1": -4.8}, "formation_energy_with_fermi_level_in_mid_gap_eV": -0.4, "growth_for_these_energies": {"favours_the_defect": "most", "chemical_potentials_from_elements_at_0_K_eV": {"Mg": -4.7, "Li": -3.14}, "in_equilibrium_with": ["elemental Ge", "solid MgF₂ from the Materials Project", "solid MgGeF₆ (structure by analogy)"]}}, "structure": {"cell": {"a": 4.558, "c": 8.756}, "sites": [["Li", "4e", 0, 0, 0.3384], ["Ge", "2a", 0, 0, 0], ["F", "4f", 0.2805, 0.2805, 0], ["F", "8j", 0.3096, 0.3096, 0.3493]], "relaxed_in": "r²SCAN", "starting_structure": "a calculated one from the Materials Project"}, "ground_state": {"method": "r²SCAN", "program": "our DFT code", "energy_above_hull_meV_per_atom": 0, "magnetic_order": "none"}, "notes_on_the_results": {"notes": ["Aligned by the mean electrostatic potential, HSE06's valence-band top lies 1.16 eV below r²SCAN's, and its conduction-band bottom 0.47 eV above r²SCAN's, whose gap is 7.19 eV with the supercell's settings. Unless it is said below, a deep level stays put while those edges move, so its depth changes by that edge's shift.", "At a charge of +1, it has 6 F at 1.98 to 2.02 Å, where Li had 6 F at 2.00 to 2.05 Å. At a charge of −1, it has 6 F at 1.86 to 2.07 Å, where Li had 6 F at 2.00 to 2.05 Å.", "The following capture's numbers are only for information, and aren't settled, since the energy of one of its two charges isn't. At a charge of −1 the defect can capture a hole from the valence-band top, which frees 6.63 eV. The atoms then move, by 2.6 amu^½ Å in mass-weighted distance, and give 2.12 eV to phonons, so the emission peaks at 4.51 eV. Of that relaxation, 0.56 eV is the correction for the cell's size, mostly for the ions' polarisation beyond it. The motion and its forces are only those within the cell. By the forces that set off that motion, the phonons' mean energy is 55 meV, and so the Huang–Rhys factor is 38. That makes the band 0.81 eV wide at half its height in the cold, and 0.91 eV at 300 K. The two states' parabolas cross 2.4 eV up, which is the classical barrier to capture without light. Any error in HSE06's gap passes into these energies. This capture is at the level (0/−1), 6.63 eV above the valence-band top and 2.18 eV below the conduction-band bottom. That isn't among the levels above, since the state at a charge of 0 misses being stable by 0.22 eV where it comes nearest. In that state, with one unpaired electron and 47% of the atoms' spin on one Ge, it has 6 F at 1.92 to 2.01 Å, where Li had 6 F at 2.00 to 2.05 Å.", "At a charge of −1, but for the move of the conduction-band bottom to HSE06's, electrons are bound hardly more deeply than in the perfect crystal, if at all, and may lie on the host. So that charge isn't counted. Whether a charge more negative than +1 is stable isn't known, since that turns on an energy that this method can't give.", "These numbers aren't settled, and are only for information. With the Fermi level at the valence-band top, the formation energy came out at 2.27 eV at a charge of 0 and 8.90 eV at −1. Counted from the valence-band top, the runs put the level (+1/−1) at 6.85 eV.", "F₂ is taken as no richer than at 1000 K and 1 bar, and all else is at 0 K. With the Fermi level less than 4.80 eV above the valence-band top its energy is below zero, so it would form until it had pushed the Fermi level back."], "on_the_method": {"known_error": "Twenty donors' levels were 0.15 eV from measured ones on average, but the seven deeper than 0.1 eV were 0.4 off and the worst 1.4; formation energies were 0.5 eV off for Schottky and Frenkel pairs, nearly all in halides, and a like calculation of neutral oxygen vacancies was 0.8 eV off."}}, "run_times": {"this_property": ["Our DFT code, r²SCAN single point (18 atoms, 75 k-points): 6 s on 4 vCPUs (AMD EPYC).", "Our DFT code, HSE06 single point with band energies (18 atoms, 32 k-points, bands at 1 k-point): 19 s on 16 vCPUs (Intel Xeon).", "Our DFT code, r²SCAN single point with band energies (18 atoms, 128 k-points, bands at 4 k-points): 16 s on 4 vCPUs (Intel Xeon).", "Our DFT code, r²SCAN DFPT Γ-point phonons, permittivity and Born charges with their ground state (18 atoms, 75 k-points, further k-points of its own for the field's response): 36 s on 16 vCPUs (AMD EPYC).", "pydefect, finite-size charge corrections, 11 runs: 2 s each on 4 vCPUs, summing to 22 s.", "Its runs, timed or not, include those on the perfect crystal, and any on an element, but not those behind its hull of competing phases."]}}